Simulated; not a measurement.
{"formula": "Sr2CuFeO3S", "space_group": "P4/nmm", "property": "magnetic ordering temperature, exchange couplings and magnons", "method": {"name": "r²SCAN fit to collinear orders' energies, with a classical Monte Carlo", "program": "The DFT code and UppASD 6.0.2", "known_error": "On insulators in our tests, it came within a quarter of the measured ordering temperature for 8 of 17, and was mostly too high."}, "notes": ["The couplings are from the energies of collinear orders, with the relaxed crystal held. 11 runs were made, in cells of up to 32 atoms. The k-meshes have 36 to 72 points.", "The Curie–Weiss temperature is much rougher than an ordering temperature, and can have the wrong sign where couplings compete.", "A coupling's neighbours are the number of such pairs that an atom of its first site has, on average.", "With the same couplings, quantum spins S would have mean-field and Curie–Weiss temperatures (S + 1)/S times as large as these classical ones.", "For Cr, Mn, Fe and Ni, r²SCAN's couplings are about 1.2 to 2.2 times too strong (judging by Alaei et al., arXiv:2504.15764). Classical spins order too low, which partly hides that in the temperature.", "The remaining notes are on the crystal's structure and ground state.", "r²SCAN can choose the wrong magnetic order, or give one to a crystal that really has none."], "caution": "Some of these results are doubtful; see the notes after them.", "structure": {"origin_choice": 2, "cell": {"a": 3.883, "c": 15.687}, "sites": [["Sr", "2c", 0.25, 0.25, 0.1841], ["Sr", "2c", 0.25, 0.25, 0.4117], ["Cu", "2a", 0.75, 0.25, 0], ["Fe", "2c", 0.25, 0.25, 0.6898], ["O", "2c", 0.25, 0.25, 0.5688], ["O", "4f", 0.75, 0.25, 0.2883], ["S", "2c", 0.25, 0.25, 0.9102]], "relaxed_in": "r²SCAN", "starting_structure": "a calculated one from the Materials Project"}, "values": {"neel_temperature_K": 418, "mean_field_temperature_K": 994, "curie_weiss_temperature_K": -1060, "model_keeps_the_order": true, "magnon_bandwidth_meV": 107, "fastest_magnon_speed_km_per_s": 45, "mean_spins_with_what_they_induce_μB": {"Fe": 4.8}, "chief_couplings": [{"pair": "Fe–Fe", "distance_Å": 3.88, "neighbours": 4, "spins": "opposed", "J_meV": -66.2}, {"pair": "Fe–Fe", "distance_Å": 5.49, "neighbours": 4, "spins": "parallel", "J_meV": -2.0}, {"pair": "Fe–Fe", "distance_Å": 6.56, "neighbours": 4, "spins": "half opposed", "J_meV": -0.46}, {"pair": "Fe–Fe", "distance_Å": 10.11, "neighbours": 4, "spins": "half opposed", "J_meV": -0.05}]}, "ground_state": {"method": "r²SCAN", "program": "dft", "energy_above_hull_meV_per_atom": 0, "magnetic_order": "antiferromagnetic"}, "notes_on_the_results": {"notes": ["They are fitted to E = −Σ J e·e over pairs of unit vectors, so a positive J favours parallel spins. There are 4 couplings, out to 10.1 Å, which take in those of longer bonds. The fit has no separate term for one bond within that reach. The fit misses the energies by 0.03 meV per spin, where those energies span 270 meV per spin.", "All of one atom's couplings add up to: Fe +257 meV. In such a sum each counts as positive where it favours this order. In the model, parallel spins lie 266 meV per spin above this order, with the structure held.", "In the model this order is stable against every small turn, so no spiral, canting or other order lies lower.", "Its layers or chains are hardly coupled, or their couplings cancel, and a lone layer or chain of such spins never quite orders. So the Monte Carlo's figure is only an estimate: the temperature at which the order spreads across the finite sample that was simulated, or across one of its layers. Whether and where the real crystal orders would depend on its anisotropy and on quantum fluctuations, which are left out.", "The magnons are from linear spin-wave theory without anisotropy. The long waves' speed in the slowest direction couldn't be settled.", "The remaining notes are on the crystal's structure and ground state.", "Without a U, the gap in r²SCAN of a compound with moments on an open d shell can be several times too narrow."]}, "run_times": {"this_property": ["r²SCAN single point, 7 runs (32 atoms, spin-polarised): from 11 s to 52 s (both of those: 36 k-points) on 16 vCPUs, summing to 3.6 min.", "r²SCAN single point, 4 runs (spin-polarised): from 32 s (16 atoms, 72 k-points) to 2.3 min (32 atoms, 36 k-points) on 4 vCPUs (Intel Xeon), summing to 5.2 min.", "UppASD, classical Heisenberg Monte Carlo temperature scan with the model's ground state and spin waves (4 spins and 32 couplings per cell, supercells of some thousands of spins): 47 s on 16 vCPUs (Intel Xeon).", "Together these used 91 vCPU-minutes."]}}